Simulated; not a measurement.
{"material": "amorphous Ga₂O₃", "defect": "Fe in place of Ga", "method": "These results are calculated by density functional theory, in the hybrid HSE06 unless a key names another functional. The film is modelled by 6 periodic cells, with no surface, which were chosen from 8 for a low energy and a wide gap. First the learned potential PET-MAD-S 1.6 quenched them from the melt at about 50 K/ps, with springs to keep hot anions from pairing. r²SCAN then aged each by keeping whichever of over 100 local disturbances lowered it, and r²SCAN+rVV10 relaxed it to zero stress. Plain r²SCAN then relaxed its atoms once more. Each site is a random Ga atom of a cell. The film only relaxes about the defect, and isn't melted or annealed with it, so an impurity that was there during growth may be bonded otherwise. Our plane-wave PAW DFT code relaxed each charge at fixed volume and spin, first in r²SCAN (500 eV) from distorted starts and from the neighbouring charges' structures, and then in HSE06 (450 eV) from the best of those, at the k-point (¼, ¼, ¼), with Γ too for the band edges. Spin–orbit coupling and zero-point motion are left out. Charged cells have Kumagai and Oba's correction, and vertical levels that of Gake et al., both in our own code, with the film's dielectric constants from perturbation theory in r²SCAN, at Γ in one to three of its cells.", "known_error": "In our tests, mostly on vacancies, H and main-group guests in oxides and nitrides, a site's thermodynamic level in HSE06 moved by 0.05 eV in VASP at the same structures (root mean square), by 0.2 in a cell four times as large, and by 0.2 with 60% more starts, which moved a mean of six sites by 0.1. Most hardly moved, and a few by 1 eV or more. Those starts moved HSE06's vertical levels by 0.4 eV, and formation energies in both HSE06 and r²SCAN by 0.2, apart from two sites in Si₃N₄. Where we compared them, HSE06's gaps of such cells lay from about 1.5 eV under measured ones (SiO₂ and AlN) to about 1 over (Nb₂O₅), so whether a level near an edge is in a real film's gap isn't settled.", "check_against_measurements": "In HSE06, eleven vertical levels in amorphous oxides were 0.9 eV from measured absorption, photoemission and detrapping energies (root mean square), which misses our bar of 0.6, though an absorption also has the attraction that these leave out. The error in a change was 1.2 eV, against 2.1 for predicting none. HSE06's thermodynamic levels in two silicate glasses failed against redox potentials in melts: under 80% of pairs were in order, and changes were worse than predicting none. A melt compensates each charge and these cells don't, and the errors follow the defect's charge, by about 1 eV for each unit.", "definitions": "A level is the Fermi level at which two relaxed charges are equal in energy, whatever barrier lies between them. A vertical level keeps the atoms of its first charge, and has no attraction between electron and hole. Each method's edges are its own highest filled and lowest empty levels of the same cell with nothing added. They can be tail states, and they and the film's own traps can lie on the miscoordinated atoms that a fast quench leaves. U is the level at which a charge gains an electron less that at which it loses one. It is given only at sites where every carrier is on or beside the defect, and the spin on the Fe changes in both steps with no bond between anions made or broken, so its mean needn't be the difference of the mean levels. A carrier counts as spread if under about half of it lies in a sphere of 15 atoms' volume. So small a cell can't hold a shallow, hydrogen-like state. A state with no unpaired electron is spin-restricted. Each method has its own state of each charge, which is the lowest that it found, except that one with a spread carrier has to be 0.7 eV lower to count, and one with a carrier trapped elsewhere 0.5 eV. Charges that weren't tried can be lower, as the film itself can trap further carriers. A bond is any contact within 0.45 Å of the covalent radii's sum that no third atom bridges at over 80°. Formation energies have the Fermi level at the method's own valence edge, and exchange atoms with bcc Fe and α-Ga. They leave out what the glass itself gained, where undoing the defect shows a gain. If the Fe held all the change, its formal valence would be the charge plus 3. An atom's spin or share is that in its Voronoi cell.", "charges_tried": ["+1", "0", "−1", "−2"], "site": "1 of 6", "place_angstrom": [8.02, 1.29, 3.11], "bonds_of_the_Ga_that_was_there_in_r2scan": "O at 1.81, O at 1.87, O at 1.89, O at 1.90 Å", "the_host_cells_atoms_by_number_of_bonds_in_r2scan": {"Ga": {"4": 16, "5": 20, "6": 6}, "O": {"2": 1, "3": 50, "4": 12}}, "structure_before_relaxing_made_from_the_r2scan_host": {"lattice_angstrom": [[11.111, 0.098, 0.059], [0.102, 10.433, 0.263], [0.052, 0.265, 10.515]], "positions_angstrom": {"Ga1": [1.2, 8.9, 10.68], "Ga2": [6.72, 6.31, 1.29], "Ga3": [4.69, 10.46, 4.02], "Ga4": [2.4, 1.36, 5.32], "Ga5": [0.75, 6.71, 3.29], "Ga6": [3.93, 7.1, 3.35], "Ga7": [7.64, 6.76, 4.57], "Ga8": [7.87, 10.58, 6.47], "Ga9": [4.87, 10.24, 7.3], "Ga10": [8.64, 5.41, 9.49], "Ga11": [9.61, 8.95, 4.11], "Ga12": [8.02, 1.93, 9.23], "Ga13": [0.39, 2.63, 6.72], "Ga14": [7.77, 4.08, 3.4], "Ga15": [0.97, 6.97, 7.98], "Ga16": [3.79, 9.96, 0.9], "Ga17": [10.51, 0.43, 1.22], "Ga18": [8.23, 3.24, 6.55], "Ga19": [3.12, 8.26, 6.11], "Ga20": [4.16, 3.68, 3.56], "Ga21": [2.59, 4.76, 1.36], "Ga22": [6.22, 7.37, 7.66], "Ga23": [4.3, 7.14, -0.04], "Ga24": [2.93, 4.66, 9.01], "Ga25": [0.08, 9.61, 6.34], "Ga26": [6.53, 9.09, 2.54], "Ga27": [5.93, 2.19, 5.08], "Ga28": [11.17, 5.56, 0.23], "Ga29": [2.01, 1.66, 2.13], "Ga30": [10.14, 5.52, 5.84], "Ga31": [9.03, 7.78, 7.33], "Ga32": [10.0, 10.26, 9.36], "Ga33": [2.04, 0.91, 8.44], "Ga34": [4.84, 1.81, 9.4], "Ga35": [6.63, 9.51, 9.96], "Ga36": [2.34, 5.07, 5.67], "Ga37": [6.11, 4.3, 9.17], "Ga38": [0.19, 2.93, 9.98], "Ga39": [1.76, 9.59, 3.54], "Ga40": [5.45, 4.99, 6.27], "Ga41": [9.3, 7.79, 1.32], "O42": [0.67, 5.65, 4.84], "O43": [8.42, 4.74, 5.06], "O44": [9.87, 1.63, 9.94], "O45": [1.35, 1.06, 3.73], "O46": [4.57, 8.45, 7.22], "O47": [9.44, 6.3, 0.33], "O48": [6.98, 5.29, 10.53], "O49": [6.32, 3.35, 6.48], "O50": [10.19, 9.11, 7.94], "O51": [9.38, 10.47, 2.79], "O52": [3.31, 0.21, 2.27], "O53": [7.96, 6.62, 8.27], "O54": [5.05, 6.97, 1.65], "O55": [0.92, 10.22, 9.39], "O56": [5.86, 0.36, 5.68], "O57": [6.41, 2.52, 10.02], "O58": [6.35, 0.44, 2.95], "O59": [6.27, 6.57, 5.77], "O60": [1.62, 4.32, 10.32], "O61": [8.36, 1.51, 7.41], "O62": [7.78, 8.47, 3.81], "O63": [10.22, 7.58, 2.89], "O64": [8.16, 10.44, 9.82], "O65": [10.25, 4.5, 9.85], "O66": [0.38, 8.89, 4.62], "O67": [3.64, 5.74, 10.38], "O68": [8.52, 2.85, 2.34], "O69": [0.92, 5.52, 1.83], "O70": [4.03, 4.3, 5.38], "O71": [4.33, 3.49, 8.84], "O72": [3.28, 6.74, 5.17], "O73": [3.1, 8.75, 10.64], "O74": [2.18, 5.53, 7.55], "O75": [7.44, 8.9, 7.27], "O76": [5.54, 0.32, 8.58], "O77": [3.28, 0.93, 7.07], "O78": [2.23, 7.81, 2.95], "O79": [1.09, 9.78, 1.73], "O80": [7.93, 3.86, 8.5], "O81": [5.6, 9.77, 0.94], "O82": [10.49, 6.39, 7.51], "O83": [9.42, 10.05, 5.62], "O84": [0.97, 7.19, 9.83], "O85": [3.13, 3.08, 2.04], "O86": [3.21, 1.14, 9.99], "O87": [0.48, 1.89, 1.13], "O88": [9.24, 7.21, 5.5], "O89": [3.11, 9.82, 5.07], "O90": [5.81, 7.92, 9.49], "O91": [5.99, 3.47, 3.66], "O92": [4.11, 1.82, 4.41], "O93": [7.49, 8.07, 1.14], "O94": [7.46, 5.83, 2.9], "O95": [3.5, 5.32, 2.93], "O96": [1.15, 2.55, 8.43], "O97": [0.75, 0.82, 6.42], "O98": [10.28, 9.09, 0.47], "O99": [5.37, 5.64, 8.01], "O100": [1.76, 3.19, 5.65], "O101": [7.83, 1.84, 4.92], "O102": [1.56, 8.43, 7.06], "O103": [5.03, 8.63, 3.61], "O104": [10.06, 3.75, 6.6], "Fe105": [8.02, 1.29, 3.11]}}, "gap_in_hse06_ev": 3.86, "gap_in_r2scan_ev": 2.68, "levels": [{"charges": "+1/0", "above_valence_edge_in_hse06_ev": 1.84, "below_conduction_edge_in_hse06_ev": 2.03, "above_valence_edge_in_r2scan_ev": 1.54}, {"charges": "0/−1", "above_valence_edge_in_hse06_ev": 3.91, "below_conduction_edge_in_hse06_ev": -0.04, "above_valence_edge_in_r2scan_ev": 3.25, "notes_on_hse06": ["Here it lies above the conduction edge, so charge −1 is at best metastable."]}, {"charges": "−1/−2", "above_valence_edge_in_hse06_ev": 4.98, "below_conduction_edge_in_hse06_ev": -1.12, "above_valence_edge_in_r2scan_ev": 3.68, "notes_on_hse06": ["Here it lies above the conduction edge, so charge −2 is at best metastable."]}], "vertical_levels": [{"from_charge": "+1", "to_charge": "0", "above_valence_edge_in_hse06_ev": 3.31, "below_conduction_edge_in_hse06_ev": 0.56}, {"from_charge": "0", "to_charge": "+1", "above_valence_edge_in_hse06_ev": -0.01, "below_conduction_edge_in_hse06_ev": 3.88, "notes_on_hse06": ["Here it lies within the valence band."]}, {"from_charge": "−1", "to_charge": "0", "above_valence_edge_in_hse06_ev": 2.27, "below_conduction_edge_in_hse06_ev": 1.59}, {"from_charge": "−2", "to_charge": "−1", "above_valence_edge_in_hse06_ev": 2.42, "below_conduction_edge_in_hse06_ev": 1.45}], "u_by_charge_in_hse06_ev": {"0": 2.07, "−1": 1.07}, "states_in_hse06": [{"charge": "+1", "unpaired_electrons": 4, "carriers": "on or beside the defect", "lowest_of_the_charges_tried_at_fermi_levels": "below 1.84 eV", "formation_energy_in_r2scan_ev": -0.33, "correction_included_in_hse06_ev": 0.15, "bonds_of_the_added_Fe": "O at 1.76, O at 1.82, O at 1.84, O at 1.89, O at 2.05 Å", "atoms_with_most_spin": [{"atom": "Fe105", "spin": 3.51}, {"atom": "O58", "spin": 0.15, "from_the_added_atom_angstrom": 2.0, "bonds": "Ga at 1.91, Ga at 1.95, Fe at 2.05 Å"}, {"atom": "O68", "spin": 0.11, "from_the_added_atom_angstrom": 1.8, "bonds": "Fe at 1.76, Ga at 1.86 Å"}], "unpaired_electrons_tried_in_either_method": [0, 2, 4], "starts": {"HSE06": 1, "r²SCAN": 10}, "largest_force_ev_per_angstrom": 0.013, "relaxed_positions_of_atoms_that_moved_over_0.15_angstrom": {"Ga8": [7.82, 10.53, 6.65], "Ga14": [7.76, 3.9, 3.49], "Ga25": [0.36, 9.57, 6.46], "O50": [10.07, 9.34, 7.69], "O56": [5.95, 0.55, 5.87], "O58": [6.38, 0.4, 3.15], "O62": [7.78, 8.27, 3.68], "O66": [0.22, 9.06, 4.71], "O68": [8.54, 2.54, 2.49], "O83": [8.87, 10.37, 5.15], "O94": [7.52, 5.65, 2.87], "O101": [7.84, 2.27, 4.83], "Fe105": [8.27, 1.12, 3.49]}}, {"charge": "0", "unpaired_electrons": 5, "carriers": "on or beside the defect", "lowest_of_the_charges_tried_at_fermi_levels": "above 1.84 eV", "formation_energy_in_r2scan_ev": 1.21, "bonds_of_the_added_Fe": "O at 1.81, O at 1.91, O at 1.92, O at 1.94 Å", "atoms_with_most_spin": [{"atom": "Fe105", "spin": 4.21}, {"atom": "O68", "spin": 0.29, "from_the_added_atom_angstrom": 1.8, "bonds": "Ga at 1.79, Fe at 1.81 Å"}, {"atom": "O101", "spin": 0.14, "from_the_added_atom_angstrom": 1.9, "bonds": "Fe at 1.92, Ga at 1.94, Ga at 2.07, Ga at 2.27 Å"}, {"atom": "O51", "spin": 0.14, "from_the_added_atom_angstrom": 1.9, "bonds": "Ga at 1.83, Fe at 1.91, Ga at 2.01 Å"}], "unpaired_electrons_tried_in_either_method": [1, 3, 5], "starts": {"HSE06": 2, "r²SCAN": 16}, "largest_force_ev_per_angstrom": 0.021}, {"charge": "−1", "unpaired_electrons": 4, "carriers": "on or beside the defect", "formation_energy_in_r2scan_ev": 4.46, "correction_included_in_hse06_ev": 0.15, "bonds_of_the_added_Fe": "O at 1.87, O at 1.91, O at 1.93 Å", "atoms_with_most_spin": [{"atom": "Fe105", "spin": 3.65}, {"atom": "O68", "spin": 0.14, "from_the_added_atom_angstrom": 1.9, "bonds": "Ga at 1.76, Fe at 1.87 Å"}], "unpaired_electrons_tried_in_either_method": [0, 2, 4], "starts": {"HSE06": 2, "r²SCAN": 12}, "largest_force_ev_per_angstrom": 0.01, "relaxed_positions_of_atoms_that_moved_over_0.15_angstrom": {"Ga3": [4.5, 10.45, 3.95], "Ga8": [7.97, 10.54, 6.59], "Ga17": [10.55, 0.33, 1.11], "Ga26": [6.53, 9.27, 2.7], "Ga27": [6.2, 1.96, 4.7], "O43": [8.47, 4.97, 5.0], "O51": [9.55, 10.4, 2.76], "O56": [6.08, 0.5, 5.9], "O58": [6.11, 0.53, 3.24], "O61": [8.49, 1.47, 7.5], "O68": [9.03, 3.2, 2.49], "O83": [9.45, 10.2, 5.55], "O101": [8.07, 2.08, 4.97], "Fe105": [9.14, 1.61, 3.46]}}, {"charge": "−2", "unpaired_electrons": 5, "carriers": "on or beside the defect", "formation_energy_in_r2scan_ev": 8.14, "correction_included_in_hse06_ev": 0.47, "bonds_of_the_added_Fe": "O at 1.95, O at 1.97, O at 1.97, O at 2.08, Ga at 2.61 Å", "atoms_with_most_spin": [{"atom": "Fe105", "spin": 4.1}, {"atom": "Ga14", "spin": 0.23, "from_the_added_atom_angstrom": 2.6, "bonds": "O at 1.91, O at 2.02, O at 2.04, Fe at 2.61 Å"}, {"atom": "O68", "spin": 0.14, "from_the_added_atom_angstrom": 2.0, "bonds": "Ga at 1.94, Fe at 1.97, Ga at 1.99 Å"}, {"atom": "O58", "spin": 0.12, "from_the_added_atom_angstrom": 2.0, "bonds": "Ga at 1.91, Ga at 1.94, Fe at 1.95 Å"}], "other_minima": [{"uncorrected_energy_over_this_in_hse06_ev": -0.2, "unpaired_electrons": 3, "carriers": "some away from the defect"}], "unpaired_electrons_tried_in_either_method": [1, 3, 5], "starts": {"HSE06": 2, "r²SCAN": 19}, "largest_force_ev_per_angstrom": 0.02, "relaxed_positions_of_atoms_that_moved_over_0.15_angstrom": {"Ga8": [7.82, 10.75, 6.43], "Ga10": [8.77, 5.59, 9.3], "Ga12": [8.17, 1.76, 9.57], "Ga14": [7.96, 3.92, 3.34], "Ga17": [10.34, 0.48, 1.38], "Ga31": [8.88, 8.11, 7.2], "Ga32": [10.17, 10.25, 9.33], "O44": [10.06, 1.69, 9.2], "O47": [9.51, 6.42, 0.23], "O48": [7.07, 5.39, 10.46], "O50": [10.33, 8.95, 8.04], "O51": [9.58, 10.51, 3.21], "O53": [7.97, 6.92, 8.26], "O55": [1.08, 10.16, 9.4], "O57": [6.51, 2.6, 9.9], "O61": [8.06, 1.59, 7.47], "O64": [8.27, 10.28, 9.7], "O65": [10.18, 4.46, 10.01], "O68": [8.68, 1.39, 0.95], "O75": [7.25, 9.07, 7.22], "O80": [7.93, 4.2, 8.32], "O82": [10.49, 6.17, 7.7], "O83": [9.38, 9.83, 5.91], "O96": [1.32, 2.61, 8.43], "O98": [10.32, 9.21, 0.54], "Fe105": [8.0, 1.37, 2.8]}}]}